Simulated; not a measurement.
{"formula": "CdP2", "space_group": "Pna2_1", "property": "piezoelectric response", "method": {"name": "r²SCAN, from the Berry phases and stresses of strained cells, the Born charges and the vibrations at Γ, at 0 K", "program": "dft", "known_error": "In our tests of r²SCAN on three crystals like wurtzite, d₃₃ was 2 to 20% from the measured one, and a soft crystal's coefficients, or those whose electrons' and atoms' parts largely cancel, can be much further off."}, "notes": ["The coefficients are the independent ones of one domain, in Voigt's notation, with x along a and y in the plane of a and b. e is for a held strain, and d for a free crystal.", "The remaining notes are on the crystal's structure and ground state.", "The gap in r²SCAN is typically 20 to 30% too narrow, by our tests."], "caution": "Some of these results are doubtful; see the notes after them.", "values": {"largest_longitudinal_e_C_per_m2": 0.05, "largest_longitudinal_d_pC_per_N": 0.6, "largest_shear_d_pC_per_N": 1.3, "size_of_hydrostatic_d_pC_per_N": 0.6, "largest_longitudinal_g_mV_m_per_N": 6.2, "largest_thickness_coupling_k2_percent": 0.0, "largest_shear_thickness_coupling_k2_percent": 0.1, "largest_clamped_film_e31f_C_per_m2": 0.09, "largest_harvesting_figure_GPa": 0.1, "e_C_per_m2": {"e15": -0.01, "e24": 0.05, "e31": -0.09, "e32": -0.04, "e33": -0.01}, "d_pC_per_N": {"d15": -0.4, "d24": 1.3, "d31": -1.0, "d32": -0.1, "d33": 0.5}, "elastic_constants_GPa": {"C11": 107, "C12": 47.6, "C13": 44.4, "C22": 91.5, "C23": 45.2, "C33": 88.8, "C44": 40.9, "C55": 31.0, "C66": 30.9}}, "structure": {"cell": {"a": 9.932, "b": 5.434, "c": 5.202}, "sites": [["Cd", "4a", 0.1521, 0.101, 0], ["P", "4a", 0.0065, 0.7259, 0.1488], ["P", "4a", 0.1201, 0.441, 0.3456]], "relaxed_in": "r²SCAN", "starting_structure": "a measured one from the Crystallography Open Database"}, "ground_state": {"method": "r²SCAN", "program": "dft", "energy_above_hull_meV_per_atom": 0, "magnetic_order": "none"}, "notes_on_the_results": {"notes": ["The longitudinal e is largest in size along (x, y, z) = (0.80, 0.00, 0.60), at −0.05 C/m². Of that, +0.23 comes from the electrons with the atoms held, and −0.28 from the atoms' shifts, to which the vibration at 198 cm⁻¹ (59% P and 41% Cd, by kinetic energy) gives −0.14.", "A plate's most nearly longitudinal thickness vibration has a coupling k² of under 0.1%, however the plate is cut. A shear thickness vibration's k² is up to 0.1%, with the normal along b.", "In a film that its substrate holds in the plane, the transverse coefficient e₃₁,f, which is the charge on its faces for a stretch in the plane, is up to 0.09 C/m² in size, with the film's normal along c. The harvesting figure e₃₁,f²/ε is up to 0.1 GPa, with the normal along c, where the film's relative permittivity is 10.4.", "In size, the largest longitudinal d is 0.6 pC/N, along (x, y, z) = (0.00, 0.67, 0.74). The largest voltage coefficient g of a plate with electrodes on its faces, which is d over the free crystal's permittivity, both along its normal, is 6.2 mV m/N, along (x, y, z) = (0.00, 0.65, 0.76). The largest shear coefficient of any cut is 1.3 pC/N in size, with the field along b, and the shear in a plane that contains the field. The hydrostatic coefficient, which is the polarisation that an equal pressure on all sides gives, is 0.6 pC/N in size. For a field along the polar axis, in whichever sense gives the larger result, the least of the three principal strain coefficients is −0.5 pC/N. That is no further from zero than its error of 0.8 pC/N, so its sign isn't settled.", "No total e here reaches 0.1 C/m², and two programs' values can differ by 0.02 C/m², so e and the figures that follow from it are rough."]}, "run_times": {"this_property": ["r²SCAN DFPT Γ-point phonons, permittivity and Born charges with their ground state (12 atoms, 75 k-points, 144-point k-mesh for the field's response in a reduced basis): 3.1 min on 16 vCPUs (AMD EPYC).", "r²SCAN single point with Berry-phase polarisation, 7 runs (12 atoms, 168 k-points): 93 s to 2.3 min each on 4 vCPUs, summing to 14 min.", "Together these used 1.7 vCPU-hours."]}}